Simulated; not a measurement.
{"formula": "WCoB", "space_group": "Pnma", "property": "Seebeck coefficient against doping and temperature", "of": {"carriers": "holes"}, "method": {"name": "Boltzmann equation at a constant relaxation time, on r²SCAN's bands with spin–orbit coupling", "program": "The DFT code and BoltzTraP2 26.3.1", "known_error": "In our tests on six undoped semimetals at 300 K, it had the wrong sign in four, and missed the measured coefficients by 9 to 177 μV/K. In later tests with the DFT code on ScAs and WSi₂, whose bands overlap by over 1 eV, it had the right signs, and missed their small coefficients by up to 7 μV/K. Our only test on a doped crystal whose bands overlap by over 0.1 eV in r²SCAN was Cu₃SbSe₄, which is really a semiconductor, and there it missed measured coefficients by up to 340 μV/K."}, "notes": ["BoltzTraP2 interpolated the bands from 827 k-points that symmetry leaves distinct, and misses further points near the edges by about 2 meV.", "Each mass is that of one parabolic band with as many holes and the same conductivity or Seebeck coefficient. Those are of the holes alone, and count the undoped crystal's own among them.", "The values without an axis are for grains of all orientations side by side.", "While one sign of carrier conducts, the coefficient depends on how the relaxation time changes with energy, and not on its length. The second set of values has scattering in proportion to the density of states, which in doped crystals missed measurements by more, nearly always falling short, and sometimes had the wrong sign. Among undoped semimetals it had the measured sign in CoSi, NbP, NbAs, TaAs and ScAs, but on r²SCAN's bands not in Fe₂VAl.", "Doping only moves the Fermi level in the static crystal's bands, which is crude at 10²¹ per cm³. Phonon drag and polarons are left out, and whether the crystal can be so doped or so heated isn't calculated."], "caution": "Some of these results are doubtful; see the notes after them.", "values": {"net_doping_per_cm3": [1e+18, 1e+19, 1e+20, 1e+21], "seebeck_coefficient_microvolt_per_K": {"300 K": [-5, -5, -5, -2], "600 K": [-10, -10, -9, 0], "900 K": [-11, -11, -10, 0]}, "seebeck_coefficient_with_scattering_by_density_of_states_microvolt_per_K": {"300 K": [-2, -2, -3, -18], "600 K": [-8, -8, -9, -21], "900 K": [-11, -11, -12, -19]}, "seebeck_coefficient_by_axis_microvolt_per_K": {"a": {"300 K": [-11, -11, -10, 3], "600 K": [-18, -17, -15, 5], "900 K": [-20, -20, -19, -3]}, "b": {"300 K": [-10, -10, -10, -10], "600 K": [-16, -16, -16, -10], "900 K": [-17, -16, -16, -8]}, "c": {"300 K": [10, 10, 10, 5], "600 K": [10, 10, 10, 13], "900 K": [8, 8, 9, 17]}}, "conductivity_over_relaxation_time_1e18_per_ohm_m_s": {"300 K": [66, 66, 66, 65], "600 K": [69, 69, 69, 68], "900 K": [75, 75, 74, 74]}, "conductivity_over_relaxation_time_by_axis_1e18_per_ohm_m_s": {"a": {"300 K": [46, 46, 46, 44], "600 K": [52, 52, 51, 51], "900 K": [60, 60, 60, 59]}, "b": {"300 K": [99, 98, 98, 91], "600 K": [100, 100, 100, 96], "900 K": [110, 110, 110, 100]}, "c": {"300 K": [54, 54, 54, 58], "600 K": [55, 55, 55, 57], "900 K": [58, 58, 58, 59]}}, "undoped_seebeck_coefficient_microvolt_per_K": {"300 K": -5, "600 K": -10, "900 K": -11}, "undoped_seebeck_coefficient_with_scattering_by_density_of_states_microvolt_per_K": {"300 K": -2, "600 K": -8, "900 K": -11}, "undoped_seebeck_coefficient_by_axis_microvolt_per_K": {"a": {"300 K": -11, "600 K": -18, "900 K": -20}, "b": {"300 K": -10, "600 K": -16, "900 K": -17}, "c": {"300 K": 10, "600 K": 10, "900 K": 8}}, "undoped_conductivity_over_relaxation_time_1e18_per_ohm_m_s": {"300 K": 66, "600 K": 69, "900 K": 75}, "undoped_conductivity_over_relaxation_time_by_axis_1e18_per_ohm_m_s": {"a": {"300 K": 46, "600 K": 52, "900 K": 60}, "b": {"300 K": 99, "600 K": 100, "900 K": 110}, "c": {"300 K": 54, "600 K": 55, "900 K": 58}}, "undoped_carriers_of_each_sign_per_cm3": {"300 K": 1.1e+21, "600 K": 1.3e+21, "900 K": 1.7e+21}, "fermi_level_below_the_valence_band_top_eV": {"300 K": [0.37, 0.37, 0.37, 0.42], "600 K": [0.37, 0.37, 0.37, 0.41], "900 K": [0.37, 0.37, 0.37, 0.4]}, "conductivity_mass_in_electron_masses": {"300 K": [0.93, 0.93, 0.94, 1.1], "600 K": [1.1, 1.1, 1.1, 1.3], "900 K": [1.4, 1.4, 1.4, 1.6]}, "seebeck_mass_in_electron_masses": {"300 K": [1.4, 1.4, 1.4, 1.4], "600 K": [1.6, 1.6, 1.6, 1.8], "900 K": [1.9, 1.9, 2.0, 2.1]}, "highest_power_factor_over_relaxation_time_1e10_W_per_m_K2_s": {"600 K": 1.9e-05, "900 K": 0.00024}, "doping_at_that_power_factor_per_cm3": {"600 K": 1e+21, "900 K": 1e+21}, "seebeck_coefficient_at_that_power_factor_microvolt_per_K": {"600 K": 0, "900 K": 0}, "overlap_of_these_bands_eV": 0.61}, "structure": {"cell": {"a": 5.696, "b": 3.232, "c": 6.572}, "sites": [["W", "4c", 0.027, 0.25, 0.1748], ["Co", "4c", 0.1425, 0.25, 0.5583], ["B", "4c", 0.2707, 0.25, 0.8748]], "relaxed_in": "r²SCAN", "starting_structure": "a measured one from the Crystallography Open Database"}, "ground_state": {"method": "r²SCAN", "program": "dft", "energy_above_hull_meV_per_atom": 0, "magnetic_order": "none"}, "notes_on_the_results": {"notes": ["The undoped crystal's own electrons and holes change the coefficient by 10 μV/K or more up to 10²¹ per cm³ at 300 K, up to 10²¹ at 600 K and up to 10²¹ at 900 K, and the second set's often at heavier doping and lower temperature too. Those values, of which some even have their sign reversed, hang on the overlap, and on giving electrons and holes the same relaxation time. r²SCAN can close a real gap. HSE06 gives these bands no gap.", "The bands have an overlap of 0.61 eV, against an overlap of 0.66 eV without spin–orbit coupling. A narrow gap or an overlap can change much with the method, and these results with it.", "Within 0.3 eV of their top, the valence bands have maxima at Γ (one valley) and at a point near k = (0, 0, 0.4) (2 valleys, 0.29 eV lower). Here k is in the reciprocal axes of the conventional cell. Valleys with a barrier of under 15 meV between them count as one.", "If the real crystal has a gap, even HSE06 may leave it too narrow or closed, since the structure was relaxed without one, which can move the bonds that set it.", "The undoped values hang on the overlap, and the coefficient above all on the assumption that electrons and holes have the same relaxation time.", "The highest power factor is sought among the dopings of 10¹⁷ to 10²¹ per cm³ that give the coefficient the carriers' own sign, and leave the Fermi level within 0.5 eV of the overlap. At 600 and 900 K it is still rising at one of those limits. At 300 K there is no such doping. At 600 and 900 K its coefficient is under 100 μV/K in size, so the carriers' own conduction of heat would leave a poor thermoelectric."]}, "run_times": {"this_property": ["r²SCAN+SOC single point with band energies, 6 runs (12 atoms, 450 k-points): from 27 s (bands at 69 k-points) to 59 s (bands at 240 k-points) on 16 vCPUs (AMD EPYC), summing to 4.1 min.", "BoltzTraP2, band interpolation and Boltzmann transport (12 atoms, 15 bands, 827 irreducible k-points): 44 s on 4 vCPUs (AMD EPYC).", "BoltzTraP2, band interpolation and search for valleys (12 atoms, 15 bands, 827 irreducible k-points): 33 s on 4 vCPUs (AMD EPYC).", "Together these used 70 vCPU-minutes."]}}